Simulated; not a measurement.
{"formula": "Pd3GaSn", "space_group": "P2_1/m", "property": "plasma frequency and Fermi velocity", "method": {"name": "r²SCAN", "program": "The DFT code and BoltzTraP2 26.3.1", "known_error": "In our tests on 28 metals, its plasma frequencies missed the measured ones by 13% in the median and were mostly too high, most of all in the magnets Fe and FeSn, at 1.7 and 2.6 times the measured."}, "notes": ["BoltzTraP2 interpolated the bands from 2599 irreducible k-points. The sums over the Fermi surface are at 300 K, without spin–orbit coupling. The plasma frequency is Drude's, unscreened. All electrons are taken to have one mean free path λ, which isn't calculated. Correlations that make electrons heavier are left out."], "caution": "The crystal's structure or ground state is in some doubt; see the notes after the results.", "values": {"plasma_frequency_eV": 4.89, "rms_fermi_velocity_1e5_m_per_s": 7.16, "resistivity_times_mean_free_path_1e-16_ohm_m2": 15.5, "lowest_plasma_frequency_eV": 4.32, "highest_plasma_frequency_eV": 5.63, "resistivity_times_mean_free_path_along_best_axis_1e-16_ohm_m2": 11.5, "resistivity_times_mean_free_path_along_worst_axis_1e-16_ohm_m2": 20.2}, "structure": {"cell": {"a": 7.221, "b": 3.119, "c": 7.511, "beta": 105.09}, "sites": [["Pd", "2e", 0.1603, 0.25, 0.0978], ["Pd", "2e", 0.1955, 0.25, 0.4902], ["Pd", "2e", 0.6601, 0.25, 0.1408], ["Ga", "2e", 1.0401, 0.25, 0.7488], ["Sn", "2e", 0.5652, 0.25, 0.7033]], "relaxed_in": "r²SCAN", "starting_structure": "a calculated one from the Alexandria database"}, "ground_state": {"method": "r²SCAN", "program": "dft", "energy_above_hull_meV_per_atom": 80, "magnetic_order": "none"}, "notes_on_the_results": {"notes": ["The plasma frequency is 5.63 eV along b, 4.61 along a and 4.32 normal to the ab plane, with a root mean square of 4.89. On their own k-mesh, these sums have 0.29 states per eV and atom at the Fermi level.", "The resistivity times λ is 11.5 × 10⁻¹⁶ Ω m² along b, 17.5 at 3° from a and 20.2 at 3° from the normal to the ab plane, with a harmonic mean of 15.5.", "The remaining notes are on the crystal's structure and ground state.", "The crystal's relaxation moved far from the starting structure."]}, "run_times": {"this_property": ["r²SCAN single point with band energies, 9 runs (10 atoms, 294 k-points): from 22 s (bands at 130 k-points) to 49 s (bands at 866 k-points) on 16 vCPUs (Intel Xeon), summing to 5.6 min.", "BoltzTraP2, band interpolation and Boltzmann transport, 4 runs (10 atoms, 5 bands): from 7 s (130 irreducible k-points) to 37 s (2,599 irreducible k-points) on 4 vCPUs (AMD EPYC), summing to 61 s.", "Together these used 94 vCPU-minutes."]}}